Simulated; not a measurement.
{"formula": "KCrVCl6", "space_group": "P-31c", "property": "electric field gradients and quadrupole couplings", "method": {"name": "r²SCAN+U+rVV10 (U = 1 eV on Cr and 1 eV on V)", "program": "dft", "known_error": "In our tests on 74 crystals, none a known magnet or with a U, 83 quadrupole couplings lay typically 10% from the measured ones, but small ones can be far off, and in four salts with nearly degenerate d orbitals Fe's Mössbauer splittings were mostly 1.6 to 3 times too large."}, "notes": ["The gradients are for atoms at rest. Vzz is the tensor's principal value of largest size. A coupling is the size of eQVzz/h, for the isotope's tabulated quadrupole moment Q (Stone, IAEA, INDC(NDS)-0833, 2021).", "The gradients are those of the magnetic state, whose order, uneven filling of the orbitals or slight distortion can give a site a gradient or an asymmetry that the structure's symmetry forbids. Where it makes a site's atoms differ, the largest is given. An NQR line leaves out the hyperfine field of that order, which would split it.", "The remaining notes are on the crystal's structure and ground state.", "In our tests on five chlorides and bromides, the gap in r²SCAN with a U was up to 1.5 eV too narrow.", "r²SCAN+U+rVV10 can choose the wrong magnetic order, or give one to a crystal that really has none."], "caution": "Some of these results are doubtful; see the notes after them.", "values": {"sites": {"K": {"Vzz_1e21_V_per_m2": -1.44, "asymmetry": 0.0, "isotope": "39K", "quadrupole_coupling_size_MHz": 2.1, "highest_NQR_line_MHz": 1.05}, "Cr": {"Vzz_1e21_V_per_m2": 0.32, "asymmetry": 0.0, "isotope": "53Cr", "quadrupole_coupling_size_MHz": 1.17, "highest_NQR_line_MHz": 0.587}, "V": {"Vzz_1e21_V_per_m2": 0.55, "asymmetry": 0.0, "isotope": "51V", "quadrupole_coupling_size_MHz": 0.692, "highest_NQR_line_MHz": 0.148}, "Cl": {"Vzz_1e21_V_per_m2": -9.89, "asymmetry": 0.96, "Vzz_axis": "at 89° to its shortest bond (to Cr)", "isotope": "35Cl", "quadrupole_coupling_size_MHz": 19.5, "highest_NQR_line_MHz": 11.2}}}, "structure": {"cell": {"a": 6.268, "c": 13.672}, "sites": [["K", "2b", 0, 0, 0], ["Cr", "2c", "1/3", "2/3", 0.25], ["V", "2d", "2/3", "1/3", 0.25], ["Cl", "12i", 0.0134, 0.3699, 0.1504]], "relaxed_in": "r²SCAN+U+rVV10 (U = 1 eV on Cr and 1 eV on V)", "starting_structure": "a calculated one from the Alexandria database"}, "ground_state": {"method": "r²SCAN+U+rVV10", "program": "dft", "energy_above_hull_meV_per_atom": 12, "magnetic_order": "ferromagnetic", "kind_of_order_is_decided_in_this_method": false}, "notes_on_the_results": {"notes": ["By Löwdin's projections, Cl's p orbital along the axis of Vzz holds 1.95 electrons, and the two across it 1.79 each on average. These counts move charge from anions to cations, so they compare only between sites with like neighbours, and to about 0.03 electron. In our tests an imbalance of under 0.2 electron followed the gradient poorly.", "Where the asymmetry is near 1, Vzz's sign and axis say little.", "The remaining notes are on the crystal's structure and ground state.", "The magnetic order is undecided, since the lowest states are too close to rank with confidence."]}, "run_times": {"this_property": ["r²SCAN+U+rVV10 single point with electric field gradients (18 atoms, 108 k-points, spin-polarised): 18 s on 16 vCPUs (AMD EPYC).", "r²SCAN+U+rVV10 single point (18 atoms, 108 k-points, spin-polarised): 23 s on 16 vCPUs (AMD EPYC).", "Together these used 11 vCPU-minutes."]}}